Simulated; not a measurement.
{"formula": "K3AsO3S", "space_group": "R3c", "property": "electric field gradients and quadrupole couplings", "method": {"name": "r²SCAN", "program": "dft", "known_error": "In our tests on 74 crystals, 83 quadrupole couplings of various elements lay typically 10% from the measured ones, and within 25% four times in five, though small ones can be far off."}, "notes": ["The gradients are for atoms at rest. Vzz is the tensor's principal value of largest size. A coupling is the size of eQVzz/h, for the isotope's tabulated quadrupole moment Q (Stone, IAEA, INDC(NDS)-0833, 2021).", "The remaining notes are on the crystal's structure and ground state.", "The gap in r²SCAN is typically 20 to 30% too narrow, by our tests."], "structure": {"cell": {"a": 9.488, "c": 13.229}, "sites": [["K", "18b", 0.0039, 0.313, 0], ["As", "6a", 0, 0, 0.2838], ["O", "18b", 0.0095, 0.1736, 0.8248], ["S", "6a", 0, 0, 0.1172]], "relaxed_in": "r²SCAN", "starting_structure": "a calculated one, made by putting other elements into a structure from the Materials Project or the Crystallography Open Database and relaxing it with the learned potential PET-OMat"}, "values": {"sites": {"K": {"Vzz_1e21_V_per_m2": -2.79, "asymmetry": 0.68, "isotope": "39K", "quadrupole_coupling_size_MHz": 4.07, "highest_NQR_line_MHz": 2.19}, "As": {"Vzz_1e21_V_per_m2": 5.17, "asymmetry": 0.0, "Vzz_axis": "along c", "isotope": "75As", "quadrupole_coupling_size_MHz": 38.9, "highest_NQR_line_MHz": 19.5}, "O": {"Vzz_1e21_V_per_m2": 12.6, "asymmetry": 0.05, "isotope": "17O", "quadrupole_coupling_size_MHz": 7.82, "highest_NQR_line_MHz": 2.34}, "S": {"Vzz_1e21_V_per_m2": 18.5, "asymmetry": 0.0, "isotope": "33S", "quadrupole_coupling_size_MHz": 31.0, "highest_NQR_line_MHz": 15.5}}}, "ground_state": {"method": "r²SCAN", "program": "dft", "energy_above_hull_meV_per_atom": 0, "magnetic_order": "none"}, "notes_on_the_results": {"notes": ["By Löwdin's projections, As's p orbital along the axis of Vzz holds 0.81 electrons, and the two across it 0.71 each on average. These counts move charge from anions to cations, so they compare only between sites with like neighbours, and to about 0.03 electron. In our tests an imbalance of under 0.2 electron followed the gradient poorly."]}, "run_times": {"this_property": ["r²SCAN single point with electric field gradients (16 atoms, 112 k-points): 23 s on 4 vCPUs (Intel Xeon).", "r²SCAN single point (16 atoms, 112 k-points): 33 s on 4 vCPUs (Intel Xeon).", "Together these used 3.7 vCPU-minutes."]}}